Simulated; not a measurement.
{"formula": "Ca5CuAg2", "space_group": "Pbam", "property": "electric field gradients and quadrupole couplings", "method": {"name": "r²SCAN", "program": "dft", "known_error": "In our tests on 74 crystals, 83 quadrupole couplings of various elements lay typically 10% from the measured ones, and within 25% four times in five, though small ones can be far off."}, "notes": ["The gradients are for atoms at rest. Vzz is the tensor's principal value of largest size. A coupling is the size of eQVzz/h, for the isotope's tabulated quadrupole moment Q (Stone, IAEA, INDC(NDS)-0833, 2021). A site's number counts its element's sites in the structure's order."], "caution": "Some of these results are doubtful; see the notes after them.", "structure": {"cell": {"a": 8.108, "b": 12.801, "c": 4.506}, "sites": [["Ca", "2a", 0, 0, 0], ["Ca", "4g", 0.1555, 0.298, 0], ["Ca", "4h", 0.1798, 0.5858, 0.5], ["Cu", "2c", 0, 0.5, 0], ["Ag", "4h", 0.0567, 0.8311, 0.5]], "relaxed_in": "r²SCAN", "starting_structure": "a calculated one from the Alexandria database"}, "values": {"sites": {"Ca1": {"Vzz_1e21_V_per_m2": 2.56, "asymmetry": 0.07, "isotope": "43Ca", "quadrupole_coupling_size_MHz": 2.52, "highest_NQR_line_MHz": 0.541}, "Ca2": {"Vzz_1e21_V_per_m2": -0.48, "asymmetry": 0.02, "isotope": "43Ca", "quadrupole_coupling_size_MHz": 0.477, "highest_NQR_line_MHz": 0.102}, "Ca3": {"Vzz_1e21_V_per_m2": 1.11, "asymmetry": 0.21, "isotope": "43Ca", "quadrupole_coupling_size_MHz": 1.1, "highest_NQR_line_MHz": 0.234}, "Cu": {"Vzz_1e21_V_per_m2": -3.21, "asymmetry": 0.06, "Vzz_axis": "at 76° to its shortest bond (to Ca)", "isotope": "63Cu", "quadrupole_coupling_size_MHz": 17.1, "highest_NQR_line_MHz": 8.55}, "Ag": {"Vzz_1e21_V_per_m2": -1.28, "asymmetry": 0.15}}}, "ground_state": {"method": "r²SCAN", "program": "dft", "energy_above_hull_meV_per_atom": 57, "magnetic_order": "none"}, "notes_on_the_results": {"notes": ["Among the atoms of Cu, Vzz lies along 2 different directions.", "By Löwdin's projections, Cu's d orbitals hold 9.78 electrons, and dxy + dx²−y² − (dxz + dyz)/2 − dz² is −0.01, with z along the axis of Vzz. These counts move charge from anions to cations, so they compare only between sites with like neighbours, and to about 0.03 electron. A positive imbalance makes Vzz more positive, but uneven p orbitals, which aren't counted, often outweigh it.", "At Ca1, Ca2, Ca3 and Ag, a coarser mesh of k-points may change the gradient by up to a quarter, or by 0.04 × 10²¹ V/m² where it is small."]}, "run_times": {"this_property": ["r²SCAN single point with electric field gradients, 2 runs (16 atoms): 16 s (192 k-points) and 40 s (432 k-points) on 16 vCPUs.", "r²SCAN single point (16 atoms, 192 k-points): 35 s on 16 vCPUs (Intel Xeon).", "Together these used 24 vCPU-minutes."]}}